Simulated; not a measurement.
{"series": "Core levels after adsorption of triazole on the close-packed faces of bare metals", "what_changes": "the metal", "about": "These values are gathered from the members' own records, and the series may have further members that aren't given here. A pair of members is compared in the methods that have both. The methods disagree on it if two put it in opposite orders, each by more than any stated margin, and it's otherwise too close to tell if one is within that margin. Signs are counted likewise. A percentage is null where the mean size is within the margin. Agreement between methods doesn't show that they're right.", "quantities": [{"quantity": "N 1s binding energy from the Fermi level, in eV", "methods_and_checks": ["Plane-wave PAW DFT in VASP 6.6.1, as the difference of total energies with and without a core hole, corrected on a surface for the hole's periodic images. Each functional takes the same structure, which r²SCAN+rVV10 in our DFT code relaxed, mostly from a learned potential's proposal. Each element's binding energies are tied to one measured line, so the functionals' agreement on their size shows little, and it's their changes between members that test them. The runs have a frozen core, and on our test molecules r²SCAN's 2p shifts of Al, Si, P and S were on average 6 to 7% larger than all-electron PySCF's, by up to 0.6 eV, and some metals' were off by as large a share or more. A small shift whose initial- and final-state parts nearly cancel can be off by a larger one. A member with unlike atoms of an element gives the sort that its note names. Unless the quantity names an element, that atom can be of another element from one member to the next, as the one that binds comes first. Outside metals each face has its own zero, its vacuum level, so a change of binding energy between faces includes that of their potentials, and spectra wouldn't show it as it stands. Members can differ in their site and coverage, and their own records have the known errors."], "members": [{"member": "bare Co(0001)", "note": "1s of N in triazole, bonded to C and N, and to Co of the surface; its sort is unchecked against measurements", "r²SCAN": 400.16, "RPBE": 400.13, "PBEsol": 400.28}, {"member": "bare Cu(111)", "note": "1s of N in triazole, bonded to C and N, and to Cu of the surface; its sort is unchecked against measurements", "r²SCAN": 400.28, "RPBE": 400.2, "PBEsol": 400.33}, {"member": "bare Mo(110)", "note": "1s of N in triazole, bonded to H, N and C, and to Mo of the surface; its sort is unchecked against measurements", "r²SCAN": 400.46, "RPBE": 400.46, "PBEsol": 400.58}, {"member": "bare Ru(0001)", "note": "1s of N in triazole, bonded to H, C and N, and to Ru of the surface; its sort is unchecked against measurements", "r²SCAN": 400.61, "RPBE": 400.61, "PBEsol": 400.72}, {"member": "bare W(110)", "note": "1s of N in triazole, bonded to H, N and C, and to W of the surface; its sort is unchecked against measurements", "r²SCAN": 400.52, "RPBE": 400.54, "PBEsol": 400.66}]}, {"quantity": "shift from free triazole's N bonded to C and N, in eV", "methods_and_checks": ["Plane-wave PAW DFT in VASP 6.6.1, as the difference of total energies with and without a core hole, corrected on a surface for the hole's periodic images. Each functional takes the same structure, which r²SCAN+rVV10 in our DFT code relaxed, mostly from a learned potential's proposal. Each element's binding energies are tied to one measured line, so the functionals' agreement on their size shows little, and it's their changes between members that test them. The runs have a frozen core, and on our test molecules r²SCAN's 2p shifts of Al, Si, P and S were on average 6 to 7% larger than all-electron PySCF's, by up to 0.6 eV, and some metals' were off by as large a share or more. A small shift whose initial- and final-state parts nearly cancel can be off by a larger one. A member with unlike atoms of an element gives the sort that its note names. Unless the quantity names an element, that atom can be of another element from one member to the next, as the one that binds comes first. Outside metals each face has its own zero, its vacuum level, so a change of binding energy between faces includes that of their potentials, and spectra wouldn't show it as it stands. Members can differ in their site and coverage, and their own records have the known errors."], "members": [{"member": "bare Co(0001)", "note": "1s of N in triazole, bonded to C and N, and to Co of the surface; counted from free triazole's N bonded to C and N; its sort is unchecked against measurements", "r²SCAN": -0.62, "RPBE": -0.79, "PBEsol": -0.53}, {"member": "bare Cu(111)", "note": "1s of N in triazole, bonded to C and N, and to Cu of the surface; counted from free triazole's N bonded to C and N; its sort is unchecked against measurements", "r²SCAN": -0.66, "RPBE": -0.89, "PBEsol": -0.66}, {"member": "bare Mo(110)", "note": "1s of N in triazole, bonded to C and N, and to Mo of the surface; counted from free triazole's N bonded to C and N; its sort is unchecked against measurements", "r²SCAN": -2.45, "RPBE": -2.54, "PBEsol": -2.3}, {"member": "bare Ru(0001)", "note": "1s of N in triazole, bonded to C and N, and to Ru of the surface; counted from free triazole's N bonded to C and N; its sort is unchecked against measurements", "r²SCAN": -1.87, "RPBE": -1.96, "PBEsol": -1.72}, {"member": "bare W(110)", "note": "1s of N in triazole, bonded to C and N, and to W of the surface; counted from free triazole's N bonded to C and N; its sort is unchecked against measurements", "r²SCAN": -2.14, "RPBE": -2.26, "PBEsol": -2.08}], "agreement": {"margin": 0.1, "all methods": {"on_each_member's_sign": {"agree": 5, "disagree": 0}, "on_each_pair's_order": {"agree": 9, "disagree": 0, "too_close_to_tell": 1}}, "RPBE against r²SCAN": {"on_each_member's_sign": {"agree": 5, "disagree": 0}, "on_each_pair's_order": {"agree": 9, "disagree": 0, "too_close_to_tell": 1}, "mean_difference": -0.14, "mean_absolute_difference_as_percent_of_the_mean_size": 9.0, "mean_absolute_difference_in_changes_between_members_as_percent_of_their_mean_size": 7.0}, "PBEsol against r²SCAN": {"on_each_member's_sign": {"agree": 5, "disagree": 0}, "on_each_pair's_order": {"agree": 9, "disagree": 0, "too_close_to_tell": 1}, "mean_difference": 0.09, "mean_absolute_difference_as_percent_of_the_mean_size": 5.8, "mean_absolute_difference_in_changes_between_members_as_percent_of_their_mean_size": 7.6}}}, {"quantity": "C 1s binding energy from the Fermi level, in eV", "methods_and_checks": ["Plane-wave PAW DFT in VASP 6.6.1, as the difference of total energies with and without a core hole, corrected on a surface for the hole's periodic images. Each functional takes the same structure, which r²SCAN+rVV10 in our DFT code relaxed, mostly from a learned potential's proposal. Each element's binding energies are tied to one measured line, so the functionals' agreement on their size shows little, and it's their changes between members that test them. The runs have a frozen core, and on our test molecules r²SCAN's 2p shifts of Al, Si, P and S were on average 6 to 7% larger than all-electron PySCF's, by up to 0.6 eV, and some metals' were off by as large a share or more. A small shift whose initial- and final-state parts nearly cancel can be off by a larger one. A member with unlike atoms of an element gives the sort that its note names. Unless the quantity names an element, that atom can be of another element from one member to the next, as the one that binds comes first. Outside metals each face has its own zero, its vacuum level, so a change of binding energy between faces includes that of their potentials, and spectra wouldn't show it as it stands. Members can differ in their site and coverage, and their own records have the known errors."], "members": [{"member": "bare Co(0001)", "note": "1s of C in triazole, bonded to H and 2 N; the mean of 1 at 285.85 and 1 at 286.35 in r²SCAN; its own record has a doubt; its sort is unchecked against measurements", "r²SCAN": 286.1, "RPBE": 285.97, "PBEsol": 286.03}, {"member": "bare Cu(111)", "note": "1s of C in triazole, bonded to H and 2 N; the mean of 1 at 286.11 and 1 at 286.56 in r²SCAN; its own record has a doubt; its sort is unchecked against measurements", "r²SCAN": 286.33, "RPBE": 286.21, "PBEsol": 286.27}, {"member": "bare Mo(110)", "note": "1s of C in triazole, bonded to H and 2 N, and to 2 Mo of the surface; its sort is unchecked against measurements", "r²SCAN": 285.81, "RPBE": 285.83, "PBEsol": 285.96}, {"member": "bare Ru(0001)", "note": "1s of C in triazole, bonded to H and 2 N, and to Ru of the surface; its sort is unchecked against measurements", "r²SCAN": 285.77, "RPBE": 285.71, "PBEsol": 285.82}, {"member": "bare W(110)", "note": "1s of C in triazole, bonded to H and 2 N, and to 2 W of the surface; its sort is unchecked against measurements", "r²SCAN": 285.95, "RPBE": 285.97, "PBEsol": 286.1}], "agreement": {"margin": 0.1, "all methods": {"on_each_member's_sign": {"agree": 5, "disagree": 0}, "on_each_pair's_order": {"agree": 7, "disagree": 0, "too_close_to_tell": 3}}, "RPBE against r²SCAN": {"on_each_member's_sign": {"agree": 5, "disagree": 0}, "on_each_pair's_order": {"agree": 8, "disagree": 0, "too_close_to_tell": 2}, "mean_difference": -0.054, "mean_absolute_difference_as_percent_of_the_mean_size": 0.0, "mean_absolute_difference_in_changes_between_members_as_percent_of_their_mean_size": 31.2}, "PBEsol against r²SCAN": {"on_each_member's_sign": {"agree": 5, "disagree": 0}, "on_each_pair's_order": {"agree": 7, "disagree": 0, "too_close_to_tell": 3}, "mean_difference": 0.044, "mean_absolute_difference_as_percent_of_the_mean_size": 0.0, "mean_absolute_difference_in_changes_between_members_as_percent_of_their_mean_size": 46.1}}}, {"quantity": "shift from free triazole's C bonded to H and 2 N, in eV", "methods_and_checks": ["Plane-wave PAW DFT in VASP 6.6.1, as the difference of total energies with and without a core hole, corrected on a surface for the hole's periodic images. Each functional takes the same structure, which r²SCAN+rVV10 in our DFT code relaxed, mostly from a learned potential's proposal. Each element's binding energies are tied to one measured line, so the functionals' agreement on their size shows little, and it's their changes between members that test them. The runs have a frozen core, and on our test molecules r²SCAN's 2p shifts of Al, Si, P and S were on average 6 to 7% larger than all-electron PySCF's, by up to 0.6 eV, and some metals' were off by as large a share or more. A small shift whose initial- and final-state parts nearly cancel can be off by a larger one. A member with unlike atoms of an element gives the sort that its note names. Unless the quantity names an element, that atom can be of another element from one member to the next, as the one that binds comes first. Outside metals each face has its own zero, its vacuum level, so a change of binding energy between faces includes that of their potentials, and spectra wouldn't show it as it stands. Members can differ in their site and coverage, and their own records have the known errors."], "members": [{"member": "bare Co(0001)", "note": "1s of C in triazole, bonded to H and 2 N; the mean of 1 at -1.26 and 1 at -1.39 in r²SCAN; counted from free triazole's C bonded to H and 2 N (the one at 292.12 eV in r²SCAN, 1.32 and 1.36 Å from its heavy neighbours) and free triazole's C bonded to H and 2 N (the one at 292.76 eV in r²SCAN, 1.32 and 1.34 Å from its heavy neighbours); its own record has a doubt; its sort is unchecked against measurements", "r²SCAN": -1.33, "RPBE": -1.53, "PBEsol": -1.33}, {"member": "bare Cu(111)", "note": "1s of C in triazole, bonded to H and 2 N; the mean of 1 at -1.16 and 1 at -1.35 in r²SCAN; counted from free triazole's C bonded to H and 2 N (the one at 292.12 eV in r²SCAN, 1.32 and 1.36 Å from its heavy neighbours) and free triazole's C bonded to H and 2 N (the one at 292.76 eV in r²SCAN, 1.32 and 1.34 Å from its heavy neighbours); its own record has a doubt; its sort is unchecked against measurements", "r²SCAN": -1.26, "RPBE": -1.46, "PBEsol": -1.27}, {"member": "bare Mo(110)", "note": "1s of C in triazole, bonded to H and 2 N, and to 2 Mo of the surface; counted from free triazole's C bonded to H and 2 N (the one at 292.76 eV in r²SCAN, 1.32 and 1.34 Å from its heavy neighbours); its sort is unchecked against measurements", "r²SCAN": -2.32, "RPBE": -2.32, "PBEsol": -2.07}, {"member": "bare Ru(0001)", "note": "1s of C in triazole, bonded to H and 2 N, and to Ru of the surface; counted from free triazole's C bonded to H and 2 N (the one at 292.12 eV in r²SCAN, 1.32 and 1.36 Å from its heavy neighbours); its sort is unchecked against measurements. Of its like atoms that share a line, only the one with the hole gives the shift. They differ in the gas, so a step to another member can include a change of atom.", "r²SCAN": -1.3, "RPBE": -1.4, "PBEsol": -1.16}, {"member": "bare W(110)", "note": "1s of C in triazole, bonded to H and 2 N, and to 2 W of the surface; counted from free triazole's C bonded to H and 2 N (the one at 292.76 eV in r²SCAN, 1.32 and 1.34 Å from its heavy neighbours); its sort is unchecked against measurements", "r²SCAN": -1.9, "RPBE": -1.93, "PBEsol": -1.75}], "agreement": {"margin": 0.1, "all methods": {"on_each_member's_sign": {"agree": 5, "disagree": 0}, "on_each_pair's_order": {"agree": 7, "disagree": 0, "too_close_to_tell": 3}}, "RPBE against r²SCAN": {"on_each_member's_sign": {"agree": 5, "disagree": 0}, "on_each_pair's_order": {"agree": 7, "disagree": 0, "too_close_to_tell": 3}, "mean_difference": -0.106, "mean_absolute_difference_as_percent_of_the_mean_size": 6.5, "mean_absolute_difference_in_changes_between_members_as_percent_of_their_mean_size": 21.0}, "PBEsol against r²SCAN": {"on_each_member's_sign": {"agree": 5, "disagree": 0}, "on_each_pair's_order": {"agree": 7, "disagree": 0, "too_close_to_tell": 3}, "mean_difference": 0.106, "mean_absolute_difference_as_percent_of_the_mean_size": 6.8, "mean_absolute_difference_in_changes_between_members_as_percent_of_their_mean_size": 24.6}}}, {"quantity": "shift from free triazole's N bonded to H, C and N, in eV", "methods_and_checks": ["Plane-wave PAW DFT in VASP 6.6.1, as the difference of total energies with and without a core hole, corrected on a surface for the hole's periodic images. Each functional takes the same structure, which r²SCAN+rVV10 in our DFT code relaxed, mostly from a learned potential's proposal. Each element's binding energies are tied to one measured line, so the functionals' agreement on their size shows little, and it's their changes between members that test them. The runs have a frozen core, and on our test molecules r²SCAN's 2p shifts of Al, Si, P and S were on average 6 to 7% larger than all-electron PySCF's, by up to 0.6 eV, and some metals' were off by as large a share or more. A small shift whose initial- and final-state parts nearly cancel can be off by a larger one. A member with unlike atoms of an element gives the sort that its note names. Unless the quantity names an element, that atom can be of another element from one member to the next, as the one that binds comes first. Outside metals each face has its own zero, its vacuum level, so a change of binding energy between faces includes that of their potentials, and spectra wouldn't show it as it stands. Members can differ in their site and coverage, and their own records have the known errors."], "members": [{"member": "bare Co(0001)", "note": "1s of N in triazole, bonded to H, C and N; counted from free triazole's N bonded to H, C and N; its sort is unchecked against measurements", "r²SCAN": -1.5, "RPBE": -1.69, "PBEsol": -1.5}, {"member": "bare Cu(111)", "note": "1s of N in triazole, bonded to H, C and N; counted from free triazole's N bonded to H, C and N; its sort is unchecked against measurements", "r²SCAN": -1.38, "RPBE": -1.61, "PBEsol": -1.44}, {"member": "bare Mo(110)", "note": "1s of N in triazole, bonded to H, N and C, and to Mo of the surface; counted from free triazole's N bonded to H, C and N; its sort is unchecked against measurements", "r²SCAN": -2.55, "RPBE": -2.61, "PBEsol": -2.38}, {"member": "bare Ru(0001)", "note": "1s of N in triazole, bonded to H, C and N, and to Ru of the surface; counted from free triazole's N bonded to H, C and N; its sort is unchecked against measurements", "r²SCAN": -1.99, "RPBE": -2.04, "PBEsol": -1.81}, {"member": "bare W(110)", "note": "1s of N in triazole, bonded to H, N and C, and to W of the surface; counted from free triazole's N bonded to H, C and N; its sort is unchecked against measurements", "r²SCAN": -2.21, "RPBE": -2.3, "PBEsol": -2.13}], "agreement": {"margin": 0.1, "all methods": {"on_each_member's_sign": {"agree": 5, "disagree": 0}, "on_each_pair's_order": {"agree": 9, "disagree": 0, "too_close_to_tell": 1}}, "RPBE against r²SCAN": {"on_each_member's_sign": {"agree": 5, "disagree": 0}, "on_each_pair's_order": {"agree": 9, "disagree": 0, "too_close_to_tell": 1}, "mean_difference": -0.124, "mean_absolute_difference_as_percent_of_the_mean_size": 6.4, "mean_absolute_difference_in_changes_between_members_as_percent_of_their_mean_size": 16.1}, "PBEsol against r²SCAN": {"on_each_member's_sign": {"agree": 5, "disagree": 0}, "on_each_pair's_order": {"agree": 9, "disagree": 0, "too_close_to_tell": 1}, "mean_difference": 0.074, "mean_absolute_difference_as_percent_of_the_mean_size": 5.1, "mean_absolute_difference_in_changes_between_members_as_percent_of_their_mean_size": 21.3}}}, {"quantity": "shift from free triazole's N bonded to 2 C, in eV", "methods_and_checks": ["Plane-wave PAW DFT in VASP 6.6.1, as the difference of total energies with and without a core hole, corrected on a surface for the hole's periodic images. Each functional takes the same structure, which r²SCAN+rVV10 in our DFT code relaxed, mostly from a learned potential's proposal. Each element's binding energies are tied to one measured line, so the functionals' agreement on their size shows little, and it's their changes between members that test them. The runs have a frozen core, and on our test molecules r²SCAN's 2p shifts of Al, Si, P and S were on average 6 to 7% larger than all-electron PySCF's, by up to 0.6 eV, and some metals' were off by as large a share or more. A small shift whose initial- and final-state parts nearly cancel can be off by a larger one. A member with unlike atoms of an element gives the sort that its note names. Unless the quantity names an element, that atom can be of another element from one member to the next, as the one that binds comes first. Outside metals each face has its own zero, its vacuum level, so a change of binding energy between faces includes that of their potentials, and spectra wouldn't show it as it stands. Members can differ in their site and coverage, and their own records have the known errors."], "members": [{"member": "bare Co(0001)", "note": "1s of N in triazole, bonded to 2 C; counted from free triazole's N bonded to 2 C; its own record has a doubt; its sort is unchecked against measurements", "r²SCAN": -0.85, "RPBE": -1.07, "PBEsol": -0.91}, {"member": "bare Cu(111)", "note": "1s of N in triazole, bonded to 2 C; counted from free triazole's N bonded to 2 C; its own record has a doubt; its sort is unchecked against measurements", "r²SCAN": -0.83, "RPBE": -1.05, "PBEsol": -0.9}, {"member": "bare Mo(110)", "note": "1s of N in triazole, bonded to 2 C, and to Mo of the surface; counted from free triazole's N bonded to 2 C; its sort is unchecked against measurements", "r²SCAN": -2.18, "RPBE": -2.26, "PBEsol": -2.02}, {"member": "bare Ru(0001)", "note": "1s of N in triazole, bonded to 2 C, and to Ru of the surface; counted from free triazole's N bonded to 2 C; its sort is unchecked against measurements", "r²SCAN": -1.56, "RPBE": -1.65, "PBEsol": -1.41}, {"member": "bare W(110)", "note": "1s of N in triazole, bonded to 2 C, and to W of the surface; counted from free triazole's N bonded to 2 C; its sort is unchecked against measurements", "r²SCAN": -1.91, "RPBE": -2.02, "PBEsol": -1.83}], "agreement": {"margin": 0.1, "all methods": {"on_each_member's_sign": {"agree": 5, "disagree": 0}, "on_each_pair's_order": {"agree": 9, "disagree": 0, "too_close_to_tell": 1}}, "RPBE against r²SCAN": {"on_each_member's_sign": {"agree": 5, "disagree": 0}, "on_each_pair's_order": {"agree": 9, "disagree": 0, "too_close_to_tell": 1}, "mean_difference": -0.144, "mean_absolute_difference_as_percent_of_the_mean_size": 9.8, "mean_absolute_difference_in_changes_between_members_as_percent_of_their_mean_size": 10.9}, "PBEsol against r²SCAN": {"on_each_member's_sign": {"agree": 5, "disagree": 0}, "on_each_pair's_order": {"agree": 9, "disagree": 0, "too_close_to_tell": 1}, "mean_difference": 0.052, "mean_absolute_difference_as_percent_of_the_mean_size": 7.1, "mean_absolute_difference_in_changes_between_members_as_percent_of_their_mean_size": 17.8}}}, {"quantity": "shift from the substrate's own line, of a surface atom that the species has changed, in eV", "methods_and_checks": ["Plane-wave PAW DFT in VASP 6.6.1, as the difference of total energies with and without a core hole, corrected on a surface for the hole's periodic images. Each functional takes the same structure, which r²SCAN+rVV10 in our DFT code relaxed, mostly from a learned potential's proposal. Each element's binding energies are tied to one measured line, so the functionals' agreement on their size shows little, and it's their changes between members that test them. The runs have a frozen core, and on our test molecules r²SCAN's 2p shifts of Al, Si, P and S were on average 6 to 7% larger than all-electron PySCF's, by up to 0.6 eV, and some metals' were off by as large a share or more. A small shift whose initial- and final-state parts nearly cancel can be off by a larger one. A member with unlike atoms of an element gives the sort that its note names. Unless the quantity names an element, that atom can be of another element from one member to the next, as the one that binds comes first. Outside metals each face has its own zero, its vacuum level, so a change of binding energy between faces includes that of their potentials, and spectra wouldn't show it as it stands. Members can differ in their site and coverage, and their own records have the known errors."], "members": [{"member": "bare Co(0001)", "note": "2p3/2 of surface Co bonded to 9 Co, and to N of the species; its own record has a doubt; its sort is unchecked against measurements", "r²SCAN": -0.05, "RPBE": -0.08, "PBEsol": -0.08}, {"member": "bare Cu(111)", "note": "2p3/2 of surface Cu bonded to 9 Cu, and to N of the species; its sort is unchecked against measurements", "r²SCAN": -0.21, "RPBE": -0.2, "PBEsol": -0.19}, {"member": "bare Mo(110)", "note": "3d5/2 of surface Mo bonded to 10 Mo, and to N and C of the species; its sort is unchecked against measurements", "r²SCAN": 0.06, "RPBE": 0.03, "PBEsol": 0.03}, {"member": "bare Ru(0001)", "note": "3d5/2 of surface Ru bonded to 9 Ru, and to N of the species; its sort is unchecked against measurements", "r²SCAN": -0.18, "RPBE": -0.17, "PBEsol": -0.15}, {"member": "bare W(110)", "note": "4f7/2 of surface W bonded to 10 W, and to N and C of the species; its sort is unchecked against measurements", "r²SCAN": 0.08, "RPBE": 0.08, "PBEsol": 0.08}], "agreement": {"margin": 0.1, "all methods": {"on_each_member's_sign": {"agree": 2, "disagree": 0, "too_close_to_tell": 3}, "on_each_pair's_order": {"agree": 7, "disagree": 0, "too_close_to_tell": 3}}, "RPBE against r²SCAN": {"on_each_member's_sign": {"agree": 2, "disagree": 0, "too_close_to_tell": 3}, "on_each_pair's_order": {"agree": 7, "disagree": 0, "too_close_to_tell": 3}, "mean_difference": -0.008, "mean_absolute_difference_as_percent_of_the_mean_size": 13.8, "mean_absolute_difference_in_changes_between_members_as_percent_of_their_mean_size": 14.6}, "PBEsol against r²SCAN": {"on_each_member's_sign": {"agree": 2, "disagree": 0, "too_close_to_tell": 3}, "on_each_pair's_order": {"agree": 7, "disagree": 0, "too_close_to_tell": 3}, "mean_difference": -0.002, "mean_absolute_difference_as_percent_of_the_mean_size": 19.0, "mean_absolute_difference_in_changes_between_members_as_percent_of_their_mean_size": 20.7}}}]}